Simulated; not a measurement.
{"series": "The residual resistivity of Cu (fcc) with Ge on sites of Cu", "what_changes": "their number", "about": "These values are gathered from the members' own records, and the series may have further members that aren't given here. A pair of members is compared in the methods that have both. The methods disagree on it if two put it in opposite orders, each by more than any stated margin, and it's otherwise too close to tell if one is within that margin. Signs are counted likewise. A percentage is null where the mean size is within the margin. Agreement between methods doesn't show that they're right.", "quantities": [{"quantity": "the residual resistivity, in µΩ·cm", "methods_and_checks": ["The Kubo–Greenwood formula on plane-wave DFT in VASP, with our own extrapolation from an added scattering rate η to none, in three random supercells of about 200 sites, with their atoms at rest after relaxations by a learned potential and then PBEsol. The cells' scatter leaves a value unsure by several per cent or more, in all the methods alike, so close members' order is unsure. We didn't calculate whether a crystal would hold so much disorder. We compared about 680 of our results with about 3 defects for each 100 sites, in PBEsol, with the dilute limit by another method and program, which they needn't match exactly. In hosts with ample carriers, about 530 defects with no spin gave a median of 0.99 times that limit, with four fifths between 0.78 and 1.22 times, and all between 0.3 and 2.5. Another 70 weak scatterers, whose limit is under 5 µΩ·cm, gave 0.8 to 2.3 times, and 34 that were run with spin 0.2 to 1.9. In semimetals and other hosts with few carriers, 46 gave 0.1 to 3.3 times. That leaves out the cases that we call unresolved and ten whose guests lay in another place, and no larger amount was compared. The functionals share these errors, so their spread is no bound on them. This method narrowly passed its lab check on crystals. r²SCAN (or PBEsol, for three with moments) was off by a factor of 1.32 on average, where our limit for passing is 1.35, against the measured residual resistivities of 21 crystals with 2 to 26% of vacancies or solutes. It gave 0.6 to 1.3 times the measured value, but 3.5 times for one nitride whose perfect crystal is unstable. It put in the right order all ten pairs that differ only in amount, and whose measured values differ by over 20%. None had interstitials or exchanged atoms, and none was of NiAl, TiN, Ru, Mo, Rh or Ir."], "members": [{"member": "2.9 for each 100 of all its sites", "r²SCAN": 7.6, "PBEsol": 7.4, "LDA": 7.4}, {"member": "5.8 for each 100 of all its sites", "r²SCAN": 14.9, "PBEsol": 14.3, "LDA": 14.3}, {"member": "12.0 for each 100 of all its sites", "r²SCAN": 28.5, "PBEsol": 27.0, "LDA": 27.1}], "agreement": {"margin": 2.0, "all methods": {"on_each_member's_sign": {"agree": 3, "disagree": 0}, "on_each_pair's_order": {"agree": 3, "disagree": 0}}, "PBEsol against r²SCAN": {"on_each_member's_sign": {"agree": 3, "disagree": 0}, "on_each_pair's_order": {"agree": 3, "disagree": 0}, "mean_difference": -0.767, "mean_absolute_difference_as_percent_of_the_mean_size": 4.5, "mean_absolute_difference_in_changes_between_members_as_percent_of_their_mean_size": 6.2}, "LDA against r²SCAN": {"on_each_member's_sign": {"agree": 3, "disagree": 0}, "on_each_pair's_order": {"agree": 3, "disagree": 0}, "mean_difference": -0.733, "mean_absolute_difference_as_percent_of_the_mean_size": 4.3, "mean_absolute_difference_in_changes_between_members_as_percent_of_their_mean_size": 5.7}}}]}